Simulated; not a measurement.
{"material": "amorphous La₀.₆Ga₀.₄O₁.₅ on monolayer WS₂", "family": "amorphous insulators on monolayer channels", "design": {"channel": "WS2", "host": "La", "guest": "Ga", "share": 0.4, "nitrogen": 0}, "what": "one periodic stack of amorphous La₀.₆Ga₀.₄O₁.₅ and monolayer WS₂, with two interfaces", "formula": "Ga18La26W12H8O70S24", "method": "A stack is periodic, with one perfect trigonal prismatic sheet of 12 formula units between the two faces of a film of the insulator. The film was melted and quenched alone by the learned potential PET-MAD, with every mass set to 25 u, and four hydrogens on each face, which extra anions balance (two H₂O in an oxide). Restraints kept it within 21 Å, the anions apart, and each hydrogen on an anion near its face. That potential, with D3's dispersion, laid the sheet on the film and set the stack's height. Then r²SCAN+rVV10 relaxed its atoms for up to about eight steps at Γ, and r²SCAN at one other k-point lined up the sheet and the film's middle by the potentials at their atoms. The insulator's edges are medians over 6 cells of the glass alone, which PET-MAD quenched and r²SCAN relaxed. They are from PBE0 with 1/ε∞ of exact exchange, in one snapshot of PET-MAD's zero-point and 300 K vibrations. The sheet is cut from the 2H crystal, as r²SCAN+rVV10 relaxes that. Its edges are the free sheet's in HSE06, each moved as spin–orbit coupling moves r²SCAN's. The code is our DFT code, but for the crystal, the spin–orbit shifts and the glass's ε∞, which are VASP's.", "check_against_measurements": {"summary": "This method failed its check, against 20 barriers for holes by photoemission on MoS₂ and WS₂ of one or more layers. A change of insulator was 1.31 eV off (root mean square), where 0.5 was allowed and predicting no change gives 1.28. The values were 1.0 eV off, and the worst, one each of TiO₂ and ZnO, 2.5 eV. Three changes of channel on silica were 0.95 eV off, against 0.57. Six conduction edges by internal photoemission were from 0.4 eV too low to 1.4 eV too high. These figures are from before hydrogen was tethered to the anions in the melt. The channel's gap, which the barrier for electrons subtracts, is unchecked, as are the density, the permittivity and the bonds.", "properties": {}}, "caveats": ["The barriers rest on the dipoles of the film's faces, which the potential and the assumed amount of hydrogen set, and the standard errors leave that out. The potential feels no long-range field, and nothing keeps a film unpolarised. So a stack's barriers are for the film's middle, between faces whose own can differ by 2 eV. An insulator that is grown on a sheet may meet it quite differently, and its screening of the sheet's gap isn't included.", "A stack has a gap if r²SCAN gives it over 0.3 eV at its one k-point. The others are averaged in, and the mean is unsound if they are the majority.", "By our own rule, a cell is partly crystallised if its cations' strongest Bragg peak is over half a perfect crystal's. Glassy ones have 0.15 to 0.4 of it, and some lie between.", "The hybrid's gaps of these glasses can miss those of real films by about 2 eV either way. Silica's is 9.9 eV against a measured 8.9 (Afanas'ev and Stesmans, 2000).", "The quick quench leaves defects in some films, such as molecules of water, or silicon with under four anions."], "this_stack": {"electron_barrier_ev": 2.614, "hole_barrier_ev": 0.656, "r2scan_gap_at_one_k_point_ev": 1.798}, "mean_of_all_stacks": {"electron_barrier_ev": 2.59, "hole_barrier_ev": 0.679, "percent_with_a_gap": 100.0}, "partly_crystallised": false, "strongest_bragg_peak_of_the_cations": 0.199, "closest_pair_across_without_hydrogen": {"atoms": "S–O", "angstrom": 2.99}, "hydrogens_on_no_anion": 0, "oxygens_with_two_or_more_hydrogens": 1, "quench_ps": 15.9, "structure_from_learned_potential": {"lattice_angstrom": [[10.97, 0.0, 0.0], [-5.485, 9.5, 0.0], [0.0, 0.0, 25.475]], "sites_fractional": [["W", 0.1896, 0.6675, 0.0669], ["S", 0.8563, 0.3335, 0.0064], ["S", 0.8548, 0.3337, 0.1287], ["W", 0.3554, 0.0002, 0.0667], ["S", 0.0226, 0.6668, 0.0061], ["S", 0.0212, 0.6666, 0.1281], ["W", 0.1897, 0.1678, 0.067], ["S", 0.8563, 0.8336, 0.0059], ["S", 0.8553, 0.8335, 0.1271], ["W", 0.3552, 0.4994, 0.0667], ["S", 0.0229, 0.1677, 0.0067], ["S", 0.0228, 0.1675, 0.1289], ["W", 0.5232, 0.8342, 0.0665], ["S", 0.1885, 0.5001, 0.0057], ["S", 0.1899, 0.5021, 0.1281], ["W", 0.522, 0.3335, 0.0667], ["S", 0.1885, 0.0002, 0.0053], ["S", 0.1885, 0.0006, 0.1281], ["W", 0.6883, 0.6655, 0.0664], ["S", 0.3556, 0.3338, 0.0053], ["S", 0.356, 0.3339, 0.1282], ["W", 0.8558, 0.0015, 0.0672], ["S", 0.5222, 0.6666, 0.0053], ["S", 0.5217, 0.6665, 0.1276], ["W", 0.6884, 0.1666, 0.0675], ["S", 0.3554, 0.8334, 0.0054], ["S", 0.3577, 0.8348, 0.1274], ["W", 0.8547, 0.5001, 0.0671], ["S", 0.5224, 0.1665, 0.0056], ["S", 0.5212, 0.1667, 0.1282], ["W", 0.0231, 0.8338, 0.0668], ["S", 0.6893, 0.4999, 0.0052], ["S", 0.6884, 0.5004, 0.1282], ["W", 0.0229, 0.3343, 0.0679], ["S", 0.69, 0.0023, 0.0059], ["S", 0.6892, 0.0004, 0.1285], ["O", 0.6709, 0.2098, 0.4917], ["La", 0.6462, 0.6694, 0.7659], ["O", 0.663, 0.0094, 0.2654], ["La", 0.778, 0.8225, 0.4845], ["O", 0.5574, 0.9604, 0.3678], ["La", 0.2912, 0.853, 0.6531], ["La", 0.0985, 0.6102, 0.8211], ["O", 0.7866, 0.6668, 0.4248], ["O", 0.3293, 0.7638, 0.4326], ["O", 0.6197, 0.3683, 0.6348], ["Ga", 0.5121, 0.3468, 0.3595], ["O", 0.203, 0.8199, 0.2307], ["O", 0.5957, 0.7193, 0.5577], ["O", 0.9292, 0.6278, 0.8839], ["O", 0.4192, 0.0308, 0.2703], ["O", 0.1007, 0.126, 0.7461], ["O", 0.8036, 0.9468, 0.9012], ["La", 0.6262, 0.3286, 0.8163], ["La", 0.9166, 0.1999, 0.8944], ["O", 0.0989, 0.1156, 0.5466], ["La", 0.4708, 0.5743, 0.2857], ["O", 0.1552, 0.0287, 0.2757], ["O", 0.4784, 0.9473, 0.7617], ["Ga", 0.9123, 0.3098, 0.7623], ["O", 0.866, 0.8606, 0.7975], ["O", 0.6346, 0.5119, 0.3264], ["Ga", 0.9529, 0.2571, 0.5847], ["La", 0.6883, 0.8728, 0.6325], ["La", 0.5341, 0.4633, 0.5689], ["La", 0.2422, 0.5095, 0.6699], ["La", 0.9823, 0.8305, 0.2443], ["O", 0.489, 0.3845, 0.4295], ["La", 0.772, 0.2169, 0.3259], ["La", 0.2646, 0.0148, 0.773], ["La", 0.2234, 0.2068, 0.4733], ["Ga", 0.3144, 0.0795, 0.3119], ["O", 0.4851, 0.7188, 0.6904], ["O", 0.9344, 0.9164, 0.6206], ["O", 0.3722, 0.1368, 0.6901], ["O", 0.1212, 0.9037, 0.6992], ["O", 0.3734, 0.3884, 0.6554], ["O", 0.678, 0.554, 0.8406], ["O", 0.7906, 0.0846, 0.5801], ["O", 0.0039, 0.5823, 0.4511], ["Ga", 0.3334, 0.0331, 0.5418], ["La", 0.2146, 0.3209, 0.8119], ["Ga", 0.9122, 0.0286, 0.7665], ["Ga", 0.7613, 0.9226, 0.2853], ["O", 0.7127, 0.2405, 0.8864], ["O", 0.9929, 0.6671, 0.6347], ["O", 0.3992, 0.7377, 0.3095], ["O", 0.6046, 0.4353, 0.7392], ["Ga", 0.4904, 0.9274, 0.2972], ["O", 0.2275, 0.7036, 0.7293], ["O", 0.1466, 0.845, 0.8326], ["O", 0.0004, 0.9725, 0.4328], ["Ga", 0.9398, 0.0845, 0.404], ["O", 0.989, 0.3359, 0.5171], ["O", 0.4433, 0.9503, 0.5424], ["La", 0.82, 0.4778, 0.686], ["Ga", 0.7665, 0.6858, 0.3543], ["La", 0.6378, 0.1866, 0.5852], ["La", 0.1008, 0.2081, 0.2886], ["O", 0.3866, 0.2338, 0.8119], ["O", 0.9446, 0.7515, 0.33], ["O", 0.7371, 0.2351, 0.7271], ["O", 0.4286, 0.2253, 0.5473], ["Ga", 0.4503, 0.5283, 0.4371], ["Ga", 0.04, 0.9324, 0.5604], ["La", 0.7501, 0.4375, 0.445], ["O", 0.8767, 0.0733, 0.3378], ["O", 0.2548, 0.0032, 0.4773], ["O", 0.2023, 0.9548, 0.5941], ["Ga", 0.4854, 0.3264, 0.687], ["O", 0.2903, 0.002, 0.3761], ["La", 0.1659, 0.1375, 0.6527], ["O", 0.8742, 0.3703, 0.61], ["O", 0.7754, 0.6876, 0.6893], ["O", 0.1092, 0.2555, 0.4032], ["O", 0.0071, 0.3684, 0.3149], ["O", 0.6891, 0.7404, 0.2391], ["O", 0.7612, 0.9739, 0.7191], ["Ga", 0.6341, 0.044, 0.7189], ["O", 0.0969, 0.3997, 0.7431], ["O", 0.9656, 0.7831, 0.518], ["O", 0.0928, 0.4125, 0.8604], ["O", 0.674, 0.782, 0.3373], ["O", 0.8845, 0.1611, 0.8032], ["La", 0.0807, 0.8177, 0.4192], ["Ga", 0.4088, 0.7537, 0.7517], ["O", 0.868, 0.3044, 0.4107], ["O", 0.2409, 0.6544, 0.5953], ["La", 0.1057, 0.4699, 0.3935], ["O", 0.4114, 0.6212, 0.7943], ["O", 0.3543, 0.4699, 0.5002], ["Ga", 0.4602, 0.7597, 0.3841], ["O", 0.7372, 0.4919, 0.5318], ["O", 0.922, 0.002, 0.2447], ["Ga", 0.9547, 0.7959, 0.6667], ["O", 0.8033, 0.042, 0.4554], ["O", 0.3591, 0.2707, 0.3174], ["O", 0.0913, 0.2956, 0.6305], ["O", 0.0816, 0.1297, 0.8673], ["O", 0.8859, 0.4616, 0.7806], ["O", 0.5533, 0.7243, 0.4438], ["O", 0.3691, 0.5459, 0.376], ["O", 0.262, 0.417, 0.24], ["La", 0.4723, 0.039, 0.4338], ["La", 0.9805, 0.8851, 0.8768], ["La", 0.3902, 0.7143, 0.521], ["O", 0.6024, 0.2498, 0.3746], ["La", 0.9835, 0.5735, 0.5514], ["O", 0.5559, 0.9991, 0.6516], ["Ga", 0.8373, 0.2146, 0.4765], ["H", 0.2926, 0.9092, 0.2421], ["H", 0.6878, 0.7627, 0.2025], ["H", 0.217, 0.4551, 0.2182], ["H", 0.2316, 0.7726, 0.206], ["H", 0.8935, 0.5627, 0.9128], ["H", 0.6596, 0.2185, 0.9187], ["H", 0.707, 0.8841, 0.9106], ["H", 0.7701, 0.5872, 0.8582]]}, "structure_after_r2scan": {"lattice_angstrom": [[10.97, 0.0, 0.0], [-5.485, 9.5, 0.0], [0.0, 0.0, 25.475]], "sites_fractional": [["W", 0.2014, 0.6714, 0.0686], ["S", 0.8672, 0.3371, 0.0072], ["S", 0.8675, 0.3385, 0.1304], ["W", 0.3676, 0.0041, 0.0689], ["S", 0.0353, 0.6715, 0.0069], ["S", 0.0328, 0.6697, 0.1299], ["W", 0.2011, 0.171, 0.0686], ["S", 0.8689, 0.8382, 0.0067], ["S", 0.8666, 0.8376, 0.1286], ["W", 0.3664, 0.5036, 0.068], ["S", 0.035, 0.1718, 0.0073], ["S", 0.0341, 0.1712, 0.1303], ["W", 0.5348, 0.8386, 0.0679], ["S", 0.2002, 0.5046, 0.0066], ["S", 0.2012, 0.5051, 0.13], ["W", 0.5338, 0.3376, 0.0683], ["S", 0.2014, 0.0044, 0.0068], ["S", 0.201, 0.0046, 0.1305], ["W", 0.7003, 0.67, 0.0674], ["S", 0.367, 0.337, 0.0065], ["S", 0.3675, 0.338, 0.1301], ["W", 0.8672, 0.0053, 0.0682], ["S", 0.5335, 0.6708, 0.0061], ["S", 0.5329, 0.6702, 0.1289], ["W", 0.7002, 0.1706, 0.0692], ["S", 0.3673, 0.8382, 0.0067], ["S", 0.3694, 0.8379, 0.1301], ["W", 0.867, 0.5046, 0.0681], ["S", 0.5338, 0.1703, 0.0073], ["S", 0.5337, 0.1714, 0.1307], ["W", 0.0351, 0.8377, 0.0684], ["S", 0.7003, 0.5033, 0.0061], ["S", 0.7005, 0.5048, 0.1298], ["W", 0.0346, 0.3386, 0.0689], ["S", 0.701, 0.0064, 0.0069], ["S", 0.7009, 0.0038, 0.1305], ["O", 0.6634, 0.2074, 0.49], ["La", 0.6375, 0.6681, 0.7627], ["O", 0.6684, 0.0124, 0.263], ["La", 0.7743, 0.8203, 0.4846], ["O", 0.556, 0.9584, 0.3649], ["La", 0.2851, 0.8517, 0.6516], ["La", 0.0988, 0.6063, 0.82], ["O", 0.7863, 0.6674, 0.4238], ["O", 0.3254, 0.7589, 0.4292], ["O", 0.6171, 0.3698, 0.6348], ["Ga", 0.5117, 0.3477, 0.3584], ["O", 0.205, 0.8072, 0.2307], ["O", 0.5907, 0.7177, 0.5567], ["O", 0.929, 0.6228, 0.8867], ["O", 0.4187, 0.0268, 0.2657], ["O", 0.0981, 0.1287, 0.7454], ["O", 0.794, 0.9358, 0.9066], ["La", 0.6243, 0.3351, 0.8173], ["La", 0.9121, 0.1922, 0.8924], ["O", 0.0927, 0.1162, 0.5456], ["La", 0.4706, 0.5738, 0.2841], ["O", 0.1649, 0.0357, 0.2689], ["O", 0.4725, 0.9464, 0.7613], ["Ga", 0.904, 0.3076, 0.7626], ["O", 0.856, 0.861, 0.7949], ["O", 0.6331, 0.5145, 0.3258], ["Ga", 0.9478, 0.2554, 0.5847], ["La", 0.684, 0.8735, 0.6312], ["La", 0.5303, 0.4638, 0.5685], ["La", 0.2352, 0.5066, 0.6699], ["La", 0.9864, 0.8337, 0.2452], ["O", 0.4875, 0.3848, 0.4282], ["La", 0.7755, 0.2204, 0.3253], ["La", 0.2647, 0.0143, 0.7717], ["La", 0.2209, 0.209, 0.4735], ["Ga", 0.3182, 0.0793, 0.3083], ["O", 0.482, 0.7188, 0.6907], ["O", 0.9288, 0.9159, 0.6189], ["O", 0.371, 0.1373, 0.6899], ["O", 0.116, 0.907, 0.6982], ["O", 0.3701, 0.3897, 0.6562], ["O", 0.679, 0.5646, 0.8413], ["O", 0.7845, 0.0842, 0.5785], ["O", 0.0027, 0.5811, 0.4505], ["Ga", 0.3304, 0.0336, 0.5401], ["La", 0.2106, 0.3183, 0.8111], ["Ga", 0.9084, 0.03, 0.7633], ["Ga", 0.7641, 0.9247, 0.2858], ["O", 0.7058, 0.2335, 0.8867], ["O", 0.9911, 0.6684, 0.6347], ["O", 0.3968, 0.7377, 0.3033], ["O", 0.6, 0.4369, 0.7395], ["Ga", 0.4951, 0.9292, 0.2942], ["O", 0.2217, 0.7037, 0.7281], ["O", 0.1399, 0.8401, 0.8307], ["O", 0.9978, 0.973, 0.4328], ["Ga", 0.9367, 0.0849, 0.4048], ["O", 0.981, 0.335, 0.5171], ["O", 0.4384, 0.9491, 0.5408], ["La", 0.8176, 0.4787, 0.6859], ["Ga", 0.7626, 0.6887, 0.3542], ["La", 0.6326, 0.1871, 0.5846], ["La", 0.1061, 0.2085, 0.2933], ["O", 0.3841, 0.2351, 0.8121], ["O", 0.9416, 0.7594, 0.329], ["O", 0.7289, 0.2353, 0.7282], ["O", 0.422, 0.2254, 0.548], ["Ga", 0.4484, 0.5286, 0.435], ["Ga", 0.0361, 0.9334, 0.5592], ["La", 0.7476, 0.4363, 0.4446], ["O", 0.8761, 0.0724, 0.3379], ["O", 0.2568, 0.0074, 0.4747], ["O", 0.1984, 0.9555, 0.5923], ["Ga", 0.4828, 0.327, 0.6869], ["O", 0.2865, 0.9984, 0.3722], ["La", 0.1651, 0.1377, 0.6512], ["O", 0.8712, 0.3702, 0.6111], ["O", 0.7699, 0.688, 0.6875], ["O", 0.1089, 0.2541, 0.401], ["O", 0.011, 0.3751, 0.3145], ["O", 0.6968, 0.7391, 0.2387], ["O", 0.7573, 0.9785, 0.7169], ["Ga", 0.627, 0.0449, 0.7178], ["O", 0.0897, 0.4015, 0.7444], ["O", 0.9664, 0.7843, 0.5166], ["O", 0.0887, 0.4065, 0.8624], ["O", 0.667, 0.7821, 0.3367], ["O", 0.8803, 0.1587, 0.8026], ["La", 0.0777, 0.8175, 0.4195], ["Ga", 0.4024, 0.7532, 0.7507], ["O", 0.8657, 0.3005, 0.4105], ["O", 0.237, 0.6524, 0.5944], ["La", 0.106, 0.4714, 0.396], ["O", 0.3984, 0.6175, 0.7937], ["O", 0.3467, 0.4697, 0.4969], ["Ga", 0.4603, 0.7584, 0.3809], ["O", 0.7325, 0.4917, 0.5309], ["O", 0.9248, 0.0039, 0.2448], ["Ga", 0.9501, 0.7968, 0.6655], ["O", 0.7988, 0.0396, 0.4555], ["O", 0.3613, 0.2707, 0.315], ["O", 0.0854, 0.2932, 0.6308], ["O", 0.0742, 0.1214, 0.8674], ["O", 0.8806, 0.4606, 0.7823], ["O", 0.552, 0.7238, 0.4421], ["O", 0.3695, 0.5468, 0.3729], ["O", 0.2498, 0.4197, 0.2413], ["La", 0.4689, 0.0363, 0.4311], ["La", 0.9687, 0.8736, 0.8716], ["La", 0.3864, 0.7135, 0.5194], ["O", 0.6014, 0.2496, 0.3725], ["La", 0.9805, 0.5728, 0.5516], ["O", 0.5496, 0.9999, 0.6506], ["Ga", 0.8299, 0.2108, 0.4769], ["H", 0.2928, 0.902, 0.2413], ["H", 0.6958, 0.7711, 0.2036], ["H", 0.1882, 0.4591, 0.2413], ["H", 0.2281, 0.738, 0.2437], ["H", 0.8833, 0.5453, 0.9109], ["H", 0.632, 0.1748, 0.9109], ["H", 0.6946, 0.8718, 0.9027], ["H", 0.7689, 0.5896, 0.8588]]}, "definitions": "The barrier for holes is the channel's valence edge less the insulator's, and that for electrons is the insulator's conduction edge less the channel's. By our own rule, the glass's valence edge passes over one filled level for every 20 anions, which in oxides usually puts it 0.2 to 0.7 eV under the highest, and with nitrogen can put it further. Its conduction edge passes over up to as many empty levels that are spread over fewer than ten atoms.", "run_times": ["r²SCAN and HSE06 on the channel in our DFT code, 2 runs (3 to 12 atoms): 22 to 28 s each on 16 vCPUs (AMD EPYC, Intel Xeon).", "melt, quench and vibrations of the glass with PET-MAD, 6 runs (100 atoms): 925 to 2,149 s each on 4 vCPUs (AMD EPYC, Intel Xeon).", "r²SCAN relaxation of the glass in our DFT code, 6 runs (100 atoms): 144 to 600 s each on 16 vCPUs (AMD EPYC).", "levels of the glass in our DFT code, once with HSE06 and twice with dielectric-dependent PBE0, 6 runs (100 atoms): 343 to 1,923 s each on 16 vCPUs (AMD EPYC, Intel Xeon).", "melt and quench of the film with PET-MAD, 16 runs (122 atoms): 1,922 to 2,741 s each on 4 vCPUs (AMD EPYC).", "relaxation of the sheet on the film with PET-MAD and D3, 16 runs (158 atoms): 393 to 560 s each on 4 vCPUs (AMD EPYC).", "r²SCAN+rVV10 relaxation of the stack in our DFT code, 16 runs (158 atoms): 78 to 249 s each on 16 vCPUs (AMD EPYC, Intel Xeon)."]}